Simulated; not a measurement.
{"material": "amorphous Sc₀.₈B₀.₂O₁.₅ on 4H-SiC", "family": "amorphous insulators on GaN and silicon carbide", "design": {"channel": "4H-SiC", "host": "Sc", "guest": "B", "share": 0.2, "nitrogen": 0}, "what": "one periodic stack of amorphous Sc₀.₈B₀.₂O₁.₅ and 4H-SiC(0001), with two interfaces", "formula": "Sc32B8C120H24O72Si120", "method": "Quenched from the melt with the learned potential PET-MAD, and partly relaxed in r²SCAN with the channel's inner planes held. The barriers use this stack's line-up, HSE06 edges for the channel, and dielectric-dependent PBE0 edges for the vibrating glass. The channel is two mirrored halves, whose backs are capped with hydrogen and face each other across a gap.", "check_against_measurements": {"summary": "Barriers for holes were compared with 18 photoemission values from three groups, mostly of simple oxides on GaN. A change of insulator within one group's values was 0.63 eV off, against 1.03 eV for predicting no change, but among the metal oxides alone it was hardly better than predicting no change. Barriers for electrons failed the same check (1.6 eV off, no better than no change), and oxynitrides, the interface's own dipole and the other properties are unchecked.", "properties": {"barrier for holes": {"bar": "missed, with an error in a change of 0.63 eV, where 0.5 was allowed and predicting no change gives 1.03", "least_change_taken_as_resolved": "0.65 eV"}}, "failed": {"barrier for electrons": "an error in a change of 1.63 eV, against a bar of 0.50 and 1.60 for predicting no change"}}, "known_limit": "Against 12 measured cases on GaN and SiC, ten of this method's conduction edges were within about 0.8 eV, as often high as low. MgO's was about 3 eV too low, and that of an oxide of Al and Ti 1.5 eV too high. So a change in the barrier for electrons between insulators was no better than predicting none.", "caveats": ["By our own rule, a cell is partly crystallised if its cations' strongest Bragg peak is over half a perfect crystal's. Glassy ones have 0.15 to 0.4 of it, and some lie between.", "The hybrid's gaps of these glasses can miss those of real films by about 2 eV either way. Silica's is 9.9 eV against a measured 8.9 (Afanas'ev and Stesmans, 2000), and MgO's barriers on GaN are 2.3 eV for holes and 0.1 for electrons, against a measured 1.2 and 2.8 (Supardan and colleagues, 2019)."], "quench_ps": 14.1, "partly_crystallised": false, "strongest_bragg_peak_of_the_cations": 0.277, "barriers_ev": {"electrons": 1.339, "holes": 1.954}, "r2scan_gap_at_one_k_point_ev": 2.316, "largest_force_left_ev_angstrom": 0.082, "structure_from_learned_potential": {"lattice_angstrom": [[9.228, 5.328, 0.0], [-9.228, 5.328, 0.0], [0.0, 0.0, 43.661]], "sites_fractional": [["Si", 0.0015, 0.5059, 0.6279], ["Si", 0.1608, 0.8308, 0.626], ["Si", 0.9973, 0.0005, 0.6315], ["Si", 0.1657, 0.3338, 0.6298], ["Si", 0.331, 0.6692, 0.6262], ["Si", 0.3308, 0.1654, 0.6264], ["Si", 0.5, 0.5004, 0.6281], ["Si", 0.6616, 0.8323, 0.6272], ["Si", 0.492, 0.9985, 0.6263], ["Si", 0.6648, 0.3315, 0.626], ["Si", 0.8278, 0.6675, 0.6278], ["Si", 0.8273, 0.1716, 0.6285], ["C", 0.1647, 0.6671, 0.6118], ["C", 0.3273, 0.9985, 0.6119], ["C", 0.1633, 0.1675, 0.6148], ["C", 0.3313, 0.4993, 0.6144], ["C", 0.4976, 0.8346, 0.6123], ["C", 0.4991, 0.3336, 0.6131], ["C", 0.6633, 0.6668, 0.6128], ["C", 0.8313, 0.0035, 0.6156], ["C", 0.6617, 0.1651, 0.6124], ["C", 0.8319, 0.5008, 0.6137], ["C", 0.9948, 0.8343, 0.6137], ["C", 0.9996, 0.3355, 0.6149], ["Si", 0.1662, 0.6666, 0.5694], ["Si", 0.3322, 0.9996, 0.5694], ["Si", 0.1654, 0.1667, 0.5707], ["Si", 0.3327, 0.4993, 0.5704], ["Si", 0.4997, 0.8336, 0.5696], ["Si", 0.5, 0.3336, 0.5698], ["Si", 0.6661, 0.6666, 0.5699], ["Si", 0.8334, 0.0009, 0.5711], ["Si", 0.6659, 0.1661, 0.5695], ["Si", 0.8334, 0.5005, 0.5701], ["Si", 0.9988, 0.8339, 0.5704], ["Si", 0.0004, 0.3337, 0.5707], ["C", 0.1667, 0.5, 0.5557], ["C", 0.3333, 0.8333, 0.5557], ["C", 0.1667, 1.0, 0.5557], ["C", 0.3333, 0.3333, 0.5557], ["C", 0.5, 0.6667, 0.5557], ["C", 0.5, 0.1667, 0.5557], ["C", 0.6667, 0.5, 0.5557], ["C", 0.8333, 0.8333, 0.5557], ["C", 0.6667, 1.0, 0.5557], ["C", 0.8333, 0.3333, 0.5557], ["C", 0.0, 0.6667, 0.5557], ["C", 0.0, 0.1667, 0.5557], ["Si", 0.1667, 0.5, 0.5123], ["Si", 0.3333, 0.8333, 0.5123], ["Si", 0.1667, 1.0, 0.5123], ["Si", 0.3333, 0.3333, 0.5123], ["Si", 0.5, 0.6667, 0.5123], ["Si", 0.5, 0.1667, 0.5123], ["Si", 0.6667, 0.5, 0.5123], ["Si", 0.8333, 0.8333, 0.5123], ["Si", 0.6667, 1.0, 0.5123], ["Si", 0.8333, 0.3333, 0.5123], ["Si", 0.0, 0.6667, 0.5123], ["Si", 0.0, 0.1667, 0.5123], ["C", 0.1667, 0.6667, 0.4979], ["C", 0.3333, 0.0, 0.4979], ["C", 0.1667, 0.1667, 0.4979], ["C", 0.3333, 0.5, 0.4979], ["C", 0.5, 0.8333, 0.4979], ["C", 0.5, 0.3333, 0.4979], ["C", 0.6667, 0.6667, 0.4979], ["C", 0.8333, 0.0, 0.4979], ["C", 0.6667, 0.1667, 0.4979], ["C", 0.8333, 0.5, 0.4979], ["C", 0.0, 0.8333, 0.4979], ["C", 0.0, 0.3333, 0.4979], ["Si", 0.1667, 0.6667, 0.4546], ["Si", 0.3333, 0.0, 0.4546], ["Si", 0.1667, 0.1667, 0.4546], ["Si", 0.3333, 0.5, 0.4546], ["Si", 0.5, 0.8333, 0.4546], ["Si", 0.5, 0.3333, 0.4546], ["Si", 0.6667, 0.6667, 0.4546], ["Si", 0.8333, 0.0, 0.4546], ["Si", 0.6667, 0.1667, 0.4546], ["Si", 0.8333, 0.5, 0.4546], ["Si", 0.0, 0.8333, 0.4546], ["Si", 0.0, 0.3333, 0.4546], ["C", 1.0, 0.5, 0.4404], ["C", 0.1667, 0.8333, 0.4404], ["C", 0.0, 0.0, 0.4404], ["C", 0.1667, 0.3333, 0.4404], ["C", 0.3333, 0.6667, 0.4404], ["C", 0.3333, 0.1667, 0.4404], ["C", 0.5, 0.5, 0.4404], ["C", 0.6667, 0.8333, 0.4404], ["C", 0.5, 1.0, 0.4404], ["C", 0.6667, 0.3333, 0.4404], ["C", 0.8333, 0.6667, 0.4404], ["C", 0.8333, 0.1667, 0.4404], ["Si", 1.0, 0.5, 0.397], ["Si", 0.1667, 0.8333, 0.397], ["Si", 0.0, 0.0, 0.397], ["Si", 0.1667, 0.3333, 0.397], ["Si", 0.3333, 0.6667, 0.397], ["Si", 0.3333, 0.1667, 0.397], ["Si", 0.5, 0.5, 0.397], ["Si", 0.6667, 0.8333, 0.397], ["Si", 0.5, 1.0, 0.397], ["Si", 0.6667, 0.3333, 0.397], ["Si", 0.8333, 0.6667, 0.397], ["Si", 0.8333, 0.1667, 0.397], ["C", 0.1667, 0.6667, 0.3825], ["C", 0.3333, 0.0, 0.3825], ["C", 0.1667, 0.1667, 0.3825], ["C", 0.3333, 0.5, 0.3825], ["C", 0.5, 0.8333, 0.3825], ["C", 0.5, 0.3333, 0.3825], ["C", 0.6667, 0.6667, 0.3825], ["C", 0.8333, 0.0, 0.3825], ["C", 0.6667, 0.1667, 0.3825], ["C", 0.8333, 0.5, 0.3825], ["C", 0.0, 0.8333, 0.3825], ["C", 0.0, 0.3333, 0.3825], ["H", 0.1667, 0.6667, 0.358], ["H", 0.3333, 0.0, 0.358], ["H", 0.1667, 0.1667, 0.358], ["H", 0.3333, 0.5, 0.358], ["H", 0.5, 0.8333, 0.358], ["H", 0.5, 0.3333, 0.358], ["H", 0.6667, 0.6667, 0.358], ["H", 0.8333, 0.0, 0.358], ["H", 0.6667, 0.1667, 0.358], ["H", 0.8333, 0.5, 0.358], ["H", 0.0, 0.8333, 0.358], ["H", 0.0, 0.3333, 0.358], ["Si", 0.9978, 0.4982, 0.9993], ["Si", 0.1677, 0.8354, 0.0074], ["Si", 0.9961, 0.0059, 0.9984], ["Si", 0.17, 0.3345, 0.9988], ["Si", 0.3356, 0.6689, 0.0006], ["Si", 0.3376, 0.17, 0.9972], ["Si", 0.5044, 0.502, 0.999], ["Si", 0.6665, 0.8333, 0.0003], ["Si", 0.5044, 0.0017, 0.9978], ["Si", 0.6708, 0.3367, 0.9989], ["Si", 0.8323, 0.6652, 0.9985], ["Si", 0.8363, 0.1654, 0.0002], ["C", 0.1665, 0.667, 0.0143], ["C", 0.3363, 0.0027, 0.0131], ["C", 0.1688, 0.1668, 0.0128], ["C", 0.3362, 0.5015, 0.014], ["C", 0.4998, 0.8354, 0.0144], ["C", 0.502, 0.3343, 0.0135], ["C", 0.6684, 0.667, 0.0145], ["C", 0.8324, 0.9991, 0.0154], ["C", 0.6692, 0.1685, 0.0134], ["C", 0.8349, 0.5016, 0.0143], ["C", 0.9999, 0.8369, 0.0122], ["C", 0.0029, 0.3342, 0.014], ["Si", 0.1666, 0.666, 0.0584], ["Si", 0.3347, 0.0014, 0.0578], ["Si", 0.1671, 0.1672, 0.0568], ["Si", 0.3343, 0.5001, 0.0574], ["Si", 0.5005, 0.834, 0.0575], ["Si", 0.5003, 0.3339, 0.057], ["Si", 0.6665, 0.6661, 0.0574], ["Si", 0.8332, 0.0001, 0.0579], ["Si", 0.6674, 0.167, 0.057], ["Si", 0.8328, 0.4995, 0.0574], ["Si", 0.999, 0.8341, 0.0577], ["Si", 0.0003, 0.3332, 0.0573], ["C", 0.1667, 0.5, 0.072], ["C", 0.3333, 0.8333, 0.072], ["C", 0.1667, 1.0, 0.072], ["C", 0.3333, 0.3333, 0.072], ["C", 0.5, 0.6667, 0.072], ["C", 0.5, 0.1667, 0.072], ["C", 0.6667, 0.5, 0.072], ["C", 0.8333, 0.8333, 0.072], ["C", 0.6667, 1.0, 0.072], ["C", 0.8333, 0.3333, 0.072], ["C", 0.0, 0.6667, 0.072], ["C", 0.0, 0.1667, 0.072], ["Si", 0.1667, 0.5, 0.1153], ["Si", 0.3333, 0.8333, 0.1153], ["Si", 0.1667, 1.0, 0.1153], ["Si", 0.3333, 0.3333, 0.1153], ["Si", 0.5, 0.6667, 0.1153], ["Si", 0.5, 0.1667, 0.1153], ["Si", 0.6667, 0.5, 0.1153], ["Si", 0.8333, 0.8333, 0.1153], ["Si", 0.6667, 1.0, 0.1153], ["Si", 0.8333, 0.3333, 0.1153], ["Si", 0.0, 0.6667, 0.1153], ["Si", 0.0, 0.1667, 0.1153], ["C", 0.1667, 0.6667, 0.1298], ["C", 0.3333, 0.0, 0.1298], ["C", 0.1667, 0.1667, 0.1298], ["C", 0.3333, 0.5, 0.1298], ["C", 0.5, 0.8333, 0.1298], ["C", 0.5, 0.3333, 0.1298], ["C", 0.6667, 0.6667, 0.1298], ["C", 0.8333, 0.0, 0.1298], ["C", 0.6667, 0.1667, 0.1298], ["C", 0.8333, 0.5, 0.1298], ["C", 0.0, 0.8333, 0.1298], ["C", 0.0, 0.3333, 0.1298], ["Si", 0.1667, 0.6667, 0.173], ["Si", 0.3333, 0.0, 0.173], ["Si", 0.1667, 0.1667, 0.173], ["Si", 0.3333, 0.5, 0.173], ["Si", 0.5, 0.8333, 0.173], ["Si", 0.5, 0.3333, 0.173], ["Si", 0.6667, 0.6667, 0.173], ["Si", 0.8333, 0.0, 0.173], ["Si", 0.6667, 0.1667, 0.173], ["Si", 0.8333, 0.5, 0.173], ["Si", 0.0, 0.8333, 0.173], ["Si", 0.0, 0.3333, 0.173], ["C", 1.0, 0.5, 0.1873], ["C", 0.1667, 0.8333, 0.1873], ["C", 0.0, 0.0, 0.1873], ["C", 0.1667, 0.3333, 0.1873], ["C", 0.3333, 0.6667, 0.1873], ["C", 0.3333, 0.1667, 0.1873], ["C", 0.5, 0.5, 0.1873], ["C", 0.6667, 0.8333, 0.1873], ["C", 0.5, 1.0, 0.1873], ["C", 0.6667, 0.3333, 0.1873], ["C", 0.8333, 0.6667, 0.1873], ["C", 0.8333, 0.1667, 0.1873], ["Si", 1.0, 0.5, 0.2307], ["Si", 0.1667, 0.8333, 0.2307], ["Si", 0.0, 0.0, 0.2307], ["Si", 0.1667, 0.3333, 0.2307], ["Si", 0.3333, 0.6667, 0.2307], ["Si", 0.3333, 0.1667, 0.2307], ["Si", 0.5, 0.5, 0.2307], ["Si", 0.6667, 0.8333, 0.2307], ["Si", 0.5, 1.0, 0.2307], ["Si", 0.6667, 0.3333, 0.2307], ["Si", 0.8333, 0.6667, 0.2307], ["Si", 0.8333, 0.1667, 0.2307], ["C", 0.1667, 0.6667, 0.2451], ["C", 0.3333, 0.0, 0.2451], ["C", 0.1667, 0.1667, 0.2451], ["C", 0.3333, 0.5, 0.2451], ["C", 0.5, 0.8333, 0.2451], ["C", 0.5, 0.3333, 0.2451], ["C", 0.6667, 0.6667, 0.2451], ["C", 0.8333, 0.0, 0.2451], ["C", 0.6667, 0.1667, 0.2451], ["C", 0.8333, 0.5, 0.2451], ["C", 0.0, 0.8333, 0.2451], ["C", 0.0, 0.3333, 0.2451], ["H", 0.1667, 0.6667, 0.2696], ["H", 0.3333, 0.0, 0.2696], ["H", 0.1667, 0.1667, 0.2696], ["H", 0.3333, 0.5, 0.2696], ["H", 0.5, 0.8333, 0.2696], ["H", 0.5, 0.3333, 0.2696], ["H", 0.6667, 0.6667, 0.2696], ["H", 0.8333, 0.0, 0.2696], ["H", 0.6667, 0.1667, 0.2696], ["H", 0.8333, 0.5, 0.2696], ["H", 0.0, 0.8333, 0.2696], ["H", 0.0, 0.3333, 0.2696], ["O", 0.3281, 0.6763, 0.6634], ["Sc", 0.5555, 0.1783, 0.9327], ["O", 0.6431, 0.8157, 0.6643], ["Sc", 0.1753, 0.7904, 0.7547], ["O", 0.2859, 0.7086, 0.7749], ["Sc", 0.9807, 0.6895, 0.6944], ["O", 0.9552, 0.145, 0.8511], ["O", 0.4131, 0.2984, 0.7785], ["O", 0.8455, 0.1517, 0.9629], ["O", 0.8542, 0.0423, 0.917], ["O", 0.208, 0.2182, 0.7126], ["O", 0.0695, 0.6118, 0.7239], ["Sc", 0.0084, 0.0082, 0.7165], ["O", 0.814, 0.091, 0.8], ["O", 0.0015, 0.0043, 0.6684], ["O", 0.6773, 0.1947, 0.8945], ["Sc", 0.8611, 0.5158, 0.8038], ["Sc", 0.4949, 0.8441, 0.6903], ["O", 0.5068, 0.7801, 0.8965], ["O", 0.3512, 0.8625, 0.7205], ["O", 0.3284, 0.6623, 0.9629], ["Sc", 0.9912, 0.0486, 0.8067], ["O", 0.8757, 0.4123, 0.8437], ["O", 0.6557, 0.6734, 0.904], ["O", 0.5811, 0.4729, 0.7236], ["Sc", 0.7761, 0.0756, 0.88], ["O", 0.5788, 0.1996, 0.8321], ["O", 0.5748, 0.94, 0.7822], ["B", 0.5207, 0.0535, 0.8402], ["O", 0.2097, 0.1985, 0.8972], ["O", 0.9919, 0.974, 0.7643], ["O", 0.7993, 0.3327, 0.7094], ["O", 0.8148, 0.2016, 0.6656], ["Sc", 0.1956, 0.2398, 0.8564], ["Sc", 0.8441, 0.7715, 0.7741], ["B", 0.1661, 0.3082, 0.6998], ["O", 0.3543, 0.1763, 0.9601], ["O", 0.5109, 0.5066, 0.9607], ["O", 0.8168, 0.6651, 0.6654], ["Sc", 0.0082, 0.5856, 0.8716], ["O", 0.8299, 0.6602, 0.9619], ["B", 0.7659, 0.9982, 0.7231], ["Sc", 0.6574, 0.3498, 0.8687], ["O", 0.6541, 0.8263, 0.9636], ["O", 0.8106, 0.5418, 0.891], ["O", 0.0116, 0.5253, 0.6654], ["O", 0.5098, 0.4931, 0.6654], ["Sc", 0.3774, 0.1595, 0.8127], ["O", 0.7046, 0.5375, 0.8324], ["Sc", 0.7001, 0.5247, 0.931], ["Sc", 0.8064, 0.71, 0.8608], ["Sc", 0.6528, 0.6702, 0.6961], ["O", 0.633, 0.9859, 0.7219], ["O", 0.9725, 0.0154, 0.9614], ["Sc", 0.3135, 0.6065, 0.8733], ["O", 0.4714, 0.6699, 0.7146], ["O", 0.0084, 0.7229, 0.7894], ["O", 0.5321, 0.3368, 0.9084], ["B", 0.7027, 0.5337, 0.7414], ["O", 0.404, 0.3357, 0.8378], ["O", 0.6314, 0.7154, 0.7805], ["O", 0.3401, 0.1638, 0.6635], ["O", 0.6758, 0.3454, 0.9611], ["Sc", 0.5153, 0.4916, 0.805], ["O", 0.1663, 0.0586, 0.827], ["O", 0.8171, 0.6567, 0.728], ["O", 0.7149, 0.5079, 0.7714], ["O", 0.9734, 0.4273, 0.7852], ["O", 0.1684, 0.3473, 0.669], ["Sc", 0.5008, 0.6784, 0.938], ["O", 0.8393, 0.8417, 0.818], ["Sc", 0.9678, 0.3021, 0.8236], ["O", 0.1533, 0.8212, 0.6632], ["O", 0.4739, 0.9907, 0.6634], ["Sc", 0.1677, 0.8461, 0.8258], ["B", 0.6252, 0.7692, 0.8891], ["O", 0.3132, 0.9842, 0.7774], ["Sc", 0.2971, 0.9851, 0.6919], ["O", 0.008, 0.5015, 0.9626], ["B", 0.8878, 0.0649, 0.9467], ["Sc", 0.1769, 0.5605, 0.6953], ["Sc", 0.253, 0.313, 0.7607], ["Sc", 0.4888, 0.0443, 0.7499], ["O", 0.3621, 0.5134, 0.7755], ["O", 0.7025, 0.1862, 0.7668], ["O", 0.7188, 0.8494, 0.8662], ["Sc", 0.1615, 0.4997, 0.9381], ["O", 0.1511, 0.5937, 0.8999], ["O", 0.3337, 0.5026, 0.9113], ["O", 0.6696, 0.3199, 0.6647], ["O", 0.1728, 0.4231, 0.8462], ["O", 0.1321, 0.3843, 0.721], ["Sc", 0.6397, 0.8458, 0.8204], ["B", 0.7003, 0.0754, 0.7833], ["Sc", 0.2479, 0.565, 0.8074], ["O", 0.1057, 0.2654, 0.7926], ["O", 0.8928, 0.1258, 0.7279], ["Sc", 0.4951, 0.3159, 0.692], ["O", 0.1048, 0.8847, 0.7172], ["O", 0.1806, 0.3389, 0.9612], ["Sc", 0.9086, 0.3148, 0.7445], ["O", 0.3728, 0.978, 0.8395], ["O", 0.4499, 0.1507, 0.7176], ["O", 0.7812, 0.8774, 0.7186], ["O", 0.6062, 0.995, 0.846], ["B", 0.7668, 0.2836, 0.6809], ["O", 0.45, 0.6525, 0.8307], ["Sc", 0.3317, 0.3143, 0.9288], ["O", 0.01, 0.7654, 0.8572], ["O", 0.1826, 0.6691, 0.8388], ["O", 0.504, 0.0122, 0.961], ["Sc", 0.4704, 0.7234, 0.7581]]}, "structure_after_r2scan": {"lattice_angstrom": [[9.228, 5.328, 0.0], [-9.228, 5.328, 0.0], [0.0, 0.0, 43.661]], "sites_fractional": [["Si", 0.0014, 0.505, 0.6276], ["Si", 0.1623, 0.8306, 0.6261], ["Si", 0.998, 0.999, 0.6316], ["Si", 0.1658, 0.3326, 0.6299], ["Si", 0.3318, 0.6685, 0.6267], ["Si", 0.332, 0.1651, 0.6268], ["Si", 0.501, 0.4998, 0.6284], ["Si", 0.6623, 0.8312, 0.6274], ["Si", 0.4933, 0.9979, 0.6266], ["Si", 0.6671, 0.331, 0.626], ["Si", 0.8291, 0.6671, 0.6278], ["Si", 0.8287, 0.1702, 0.6284], ["C", 0.1658, 0.6666, 0.612], ["C", 0.3287, 0.9985, 0.6122], ["C", 0.1642, 0.1667, 0.6151], ["C", 0.3319, 0.4986, 0.6148], ["C", 0.4982, 0.8337, 0.6126], ["C", 0.5003, 0.333, 0.6134], ["C", 0.6642, 0.6662, 0.6129], ["C", 0.832, 0.0022, 0.6158], ["C", 0.6628, 0.1642, 0.6125], ["C", 0.8324, 0.5005, 0.6136], ["C", 0.9962, 0.8336, 0.6137], ["C", 0.0003, 0.3346, 0.6149], ["Si", 0.1664, 0.6665, 0.5695], ["Si", 0.3323, 0.9995, 0.5696], ["Si", 0.1656, 0.1665, 0.5709], ["Si", 0.3329, 0.4993, 0.5706], ["Si", 0.4996, 0.8334, 0.5698], ["Si", 0.5003, 0.3334, 0.57], ["Si", 0.6662, 0.6664, 0.57], ["Si", 0.8335, 0.0006, 0.5711], ["Si", 0.6658, 0.1657, 0.5696], ["Si", 0.8334, 0.5004, 0.5701], ["Si", 0.999, 0.8338, 0.5704], ["Si", 0.0005, 0.3335, 0.5707], ["C", 0.1667, 0.5, 0.5557], ["C", 0.3333, 0.8333, 0.5557], ["C", 0.1667, 1.0, 0.5557], ["C", 0.3333, 0.3333, 0.5557], ["C", 0.5, 0.6667, 0.5557], ["C", 0.5, 0.1667, 0.5557], ["C", 0.6667, 0.5, 0.5557], ["C", 0.8333, 0.8333, 0.5557], ["C", 0.6667, 1.0, 0.5557], ["C", 0.8333, 0.3333, 0.5557], ["C", 0.0, 0.6667, 0.5557], ["C", 0.0, 0.1667, 0.5557], ["Si", 0.1667, 0.5, 0.5123], ["Si", 0.3333, 0.8333, 0.5123], ["Si", 0.1667, 1.0, 0.5123], ["Si", 0.3333, 0.3333, 0.5123], ["Si", 0.5, 0.6667, 0.5123], ["Si", 0.5, 0.1667, 0.5123], ["Si", 0.6667, 0.5, 0.5123], ["Si", 0.8333, 0.8333, 0.5123], ["Si", 0.6667, 1.0, 0.5123], ["Si", 0.8333, 0.3333, 0.5123], ["Si", 0.0, 0.6667, 0.5123], ["Si", 0.0, 0.1667, 0.5123], ["C", 0.1667, 0.6667, 0.4979], ["C", 0.3333, 0.0, 0.4979], ["C", 0.1667, 0.1667, 0.4979], ["C", 0.3333, 0.5, 0.4979], ["C", 0.5, 0.8333, 0.4979], ["C", 0.5, 0.3333, 0.4979], ["C", 0.6667, 0.6667, 0.4979], ["C", 0.8333, 0.0, 0.4979], ["C", 0.6667, 0.1667, 0.4979], ["C", 0.8333, 0.5, 0.4979], ["C", 0.0, 0.8333, 0.4979], ["C", 0.0, 0.3333, 0.4979], ["Si", 0.1667, 0.6667, 0.4546], ["Si", 0.3333, 0.0, 0.4546], ["Si", 0.1667, 0.1667, 0.4546], ["Si", 0.3333, 0.5, 0.4546], ["Si", 0.5, 0.8333, 0.4546], ["Si", 0.5, 0.3333, 0.4546], ["Si", 0.6667, 0.6667, 0.4546], ["Si", 0.8333, 0.0, 0.4546], ["Si", 0.6667, 0.1667, 0.4546], ["Si", 0.8333, 0.5, 0.4546], ["Si", 0.0, 0.8333, 0.4546], ["Si", 0.0, 0.3333, 0.4546], ["C", 1.0, 0.5, 0.4404], ["C", 0.1667, 0.8333, 0.4404], ["C", 0.0, 0.0, 0.4404], ["C", 0.1667, 0.3333, 0.4404], ["C", 0.3333, 0.6667, 0.4404], ["C", 0.3333, 0.1667, 0.4404], ["C", 0.5, 0.5, 0.4404], ["C", 0.6667, 0.8333, 0.4404], ["C", 0.5, 1.0, 0.4404], ["C", 0.6667, 0.3333, 0.4404], ["C", 0.8333, 0.6667, 0.4404], ["C", 0.8333, 0.1667, 0.4404], ["Si", 1.0, 0.5, 0.397], ["Si", 0.1667, 0.8333, 0.397], ["Si", 0.0, 0.0, 0.397], ["Si", 0.1667, 0.3333, 0.397], ["Si", 0.3333, 0.6667, 0.397], ["Si", 0.3333, 0.1667, 0.397], ["Si", 0.5, 0.5, 0.397], ["Si", 0.6667, 0.8333, 0.397], ["Si", 0.5, 1.0, 0.397], ["Si", 0.6667, 0.3333, 0.397], ["Si", 0.8333, 0.6667, 0.397], ["Si", 0.8333, 0.1667, 0.397], ["C", 0.1667, 0.6667, 0.3825], ["C", 0.3333, 0.0, 0.3825], ["C", 0.1667, 0.1667, 0.3825], ["C", 0.3333, 0.5, 0.3825], ["C", 0.5, 0.8333, 0.3825], ["C", 0.5, 0.3333, 0.3825], ["C", 0.6667, 0.6667, 0.3825], ["C", 0.8333, 0.0, 0.3825], ["C", 0.6667, 0.1667, 0.3825], ["C", 0.8333, 0.5, 0.3825], ["C", 0.0, 0.8333, 0.3825], ["C", 0.0, 0.3333, 0.3825], ["H", 0.1667, 0.6667, 0.358], ["H", 0.3333, 0.0, 0.358], ["H", 0.1667, 0.1667, 0.358], ["H", 0.3333, 0.5, 0.358], ["H", 0.5, 0.8333, 0.358], ["H", 0.5, 0.3333, 0.358], ["H", 0.6667, 0.6667, 0.358], ["H", 0.8333, 0.0, 0.358], ["H", 0.6667, 0.1667, 0.358], ["H", 0.8333, 0.5, 0.358], ["H", 0.0, 0.8333, 0.358], ["H", 0.0, 0.3333, 0.358], ["Si", 0.9984, 0.4967, 0.9995], ["Si", 0.168, 0.8339, 0.0071], ["Si", 0.9961, 0.0037, 0.9989], ["Si", 0.1701, 0.3323, 0.9992], ["Si", 0.3359, 0.6669, 0.0007], ["Si", 0.3376, 0.168, 0.9978], ["Si", 0.5046, 0.5002, 0.9993], ["Si", 0.6661, 0.8312, 0.0004], ["Si", 0.5038, 0.9996, 0.9983], ["Si", 0.671, 0.3348, 0.9993], ["Si", 0.8327, 0.6636, 0.9987], ["Si", 0.8362, 0.1636, 0.0004], ["C", 0.167, 0.6658, 0.0143], ["C", 0.3362, 0.001, 0.0135], ["C", 0.1688, 0.165, 0.0131], ["C", 0.3363, 0.4999, 0.0141], ["C", 0.4999, 0.8336, 0.0145], ["C", 0.5024, 0.3329, 0.0137], ["C", 0.6688, 0.6657, 0.0145], ["C", 0.8318, 0.9974, 0.0156], ["C", 0.6694, 0.167, 0.0135], ["C", 0.8353, 0.5, 0.0144], ["C", 1.0, 0.8352, 0.0125], ["C", 0.0027, 0.3324, 0.0142], ["Si", 0.1667, 0.666, 0.0583], ["Si", 0.3344, 0.0008, 0.0579], ["Si", 0.167, 0.1667, 0.0568], ["Si", 0.3344, 0.4998, 0.0573], ["Si", 0.5004, 0.8336, 0.0574], ["Si", 0.5004, 0.3337, 0.057], ["Si", 0.6665, 0.6658, 0.0573], ["Si", 0.8329, 0.9996, 0.0579], ["Si", 0.6675, 0.1667, 0.057], ["Si", 0.8328, 0.4992, 0.0573], ["Si", 0.9991, 0.8338, 0.0577], ["Si", 0.0001, 0.3327, 0.0573], ["C", 0.1667, 0.5, 0.072], ["C", 0.3333, 0.8333, 0.072], ["C", 0.1667, 1.0, 0.072], ["C", 0.3333, 0.3333, 0.072], ["C", 0.5, 0.6667, 0.072], ["C", 0.5, 0.1667, 0.072], ["C", 0.6667, 0.5, 0.072], ["C", 0.8333, 0.8333, 0.072], ["C", 0.6667, 1.0, 0.072], ["C", 0.8333, 0.3333, 0.072], ["C", 0.0, 0.6667, 0.072], ["C", 0.0, 0.1667, 0.072], ["Si", 0.1667, 0.5, 0.1153], ["Si", 0.3333, 0.8333, 0.1153], ["Si", 0.1667, 1.0, 0.1153], ["Si", 0.3333, 0.3333, 0.1153], ["Si", 0.5, 0.6667, 0.1153], ["Si", 0.5, 0.1667, 0.1153], ["Si", 0.6667, 0.5, 0.1153], ["Si", 0.8333, 0.8333, 0.1153], ["Si", 0.6667, 1.0, 0.1153], ["Si", 0.8333, 0.3333, 0.1153], ["Si", 0.0, 0.6667, 0.1153], ["Si", 0.0, 0.1667, 0.1153], ["C", 0.1667, 0.6667, 0.1298], ["C", 0.3333, 0.0, 0.1298], ["C", 0.1667, 0.1667, 0.1298], ["C", 0.3333, 0.5, 0.1298], ["C", 0.5, 0.8333, 0.1298], ["C", 0.5, 0.3333, 0.1298], ["C", 0.6667, 0.6667, 0.1298], ["C", 0.8333, 0.0, 0.1298], ["C", 0.6667, 0.1667, 0.1298], ["C", 0.8333, 0.5, 0.1298], ["C", 0.0, 0.8333, 0.1298], ["C", 0.0, 0.3333, 0.1298], ["Si", 0.1667, 0.6667, 0.173], ["Si", 0.3333, 0.0, 0.173], ["Si", 0.1667, 0.1667, 0.173], ["Si", 0.3333, 0.5, 0.173], ["Si", 0.5, 0.8333, 0.173], ["Si", 0.5, 0.3333, 0.173], ["Si", 0.6667, 0.6667, 0.173], ["Si", 0.8333, 0.0, 0.173], ["Si", 0.6667, 0.1667, 0.173], ["Si", 0.8333, 0.5, 0.173], ["Si", 0.0, 0.8333, 0.173], ["Si", 0.0, 0.3333, 0.173], ["C", 1.0, 0.5, 0.1873], ["C", 0.1667, 0.8333, 0.1873], ["C", 0.0, 0.0, 0.1873], ["C", 0.1667, 0.3333, 0.1873], ["C", 0.3333, 0.6667, 0.1873], ["C", 0.3333, 0.1667, 0.1873], ["C", 0.5, 0.5, 0.1873], ["C", 0.6667, 0.8333, 0.1873], ["C", 0.5, 1.0, 0.1873], ["C", 0.6667, 0.3333, 0.1873], ["C", 0.8333, 0.6667, 0.1873], ["C", 0.8333, 0.1667, 0.1873], ["Si", 1.0, 0.5, 0.2307], ["Si", 0.1667, 0.8333, 0.2307], ["Si", 0.0, 0.0, 0.2307], ["Si", 0.1667, 0.3333, 0.2307], ["Si", 0.3333, 0.6667, 0.2307], ["Si", 0.3333, 0.1667, 0.2307], ["Si", 0.5, 0.5, 0.2307], ["Si", 0.6667, 0.8333, 0.2307], ["Si", 0.5, 1.0, 0.2307], ["Si", 0.6667, 0.3333, 0.2307], ["Si", 0.8333, 0.6667, 0.2307], ["Si", 0.8333, 0.1667, 0.2307], ["C", 0.1667, 0.6667, 0.2451], ["C", 0.3333, 0.0, 0.2451], ["C", 0.1667, 0.1667, 0.2451], ["C", 0.3333, 0.5, 0.2451], ["C", 0.5, 0.8333, 0.2451], ["C", 0.5, 0.3333, 0.2451], ["C", 0.6667, 0.6667, 0.2451], ["C", 0.8333, 0.0, 0.2451], ["C", 0.6667, 0.1667, 0.2451], ["C", 0.8333, 0.5, 0.2451], ["C", 0.0, 0.8333, 0.2451], ["C", 0.0, 0.3333, 0.2451], ["H", 0.1667, 0.6667, 0.2696], ["H", 0.3333, 0.0, 0.2696], ["H", 0.1667, 0.1667, 0.2696], ["H", 0.3333, 0.5, 0.2696], ["H", 0.5, 0.8333, 0.2696], ["H", 0.5, 0.3333, 0.2696], ["H", 0.6667, 0.6667, 0.2696], ["H", 0.8333, 0.0, 0.2696], ["H", 0.6667, 0.1667, 0.2696], ["H", 0.8333, 0.5, 0.2696], ["H", 0.0, 0.8333, 0.2696], ["H", 0.0, 0.3333, 0.2696], ["O", 0.3288, 0.6754, 0.6641], ["Sc", 0.554, 0.1733, 0.9332], ["O", 0.6431, 0.8136, 0.6644], ["Sc", 0.1833, 0.7941, 0.7548], ["O", 0.2909, 0.7098, 0.7758], ["Sc", 0.9869, 0.6911, 0.6939], ["O", 0.956, 0.1362, 0.8528], ["O", 0.4181, 0.2993, 0.781], ["O", 0.8452, 0.1482, 0.9632], ["O", 0.8507, 0.0348, 0.9177], ["O", 0.2036, 0.2122, 0.7132], ["O", 0.0779, 0.6143, 0.7235], ["Sc", 0.0075, 0.0011, 0.7164], ["O", 0.8178, 0.0802, 0.8012], ["O", 0.0018, 0.9999, 0.6686], ["O", 0.6745, 0.1871, 0.8948], ["Sc", 0.8665, 0.5047, 0.8036], ["Sc", 0.4976, 0.8433, 0.6907], ["O", 0.5087, 0.7717, 0.8962], ["O", 0.3591, 0.8676, 0.7216], ["O", 0.3293, 0.6578, 0.9629], ["Sc", 0.995, 0.0375, 0.8062], ["O", 0.8769, 0.4012, 0.8436], ["O", 0.6562, 0.6648, 0.9043], ["O", 0.5909, 0.4713, 0.7233], ["Sc", 0.7736, 0.0661, 0.8804], ["O", 0.5799, 0.1896, 0.8324], ["O", 0.5825, 0.9339, 0.7815], ["B", 0.5215, 0.044, 0.8407], ["O", 0.2077, 0.1879, 0.8988], ["O", 0.9885, 0.9562, 0.7645], ["O", 0.8062, 0.3303, 0.7097], ["O", 0.8188, 0.1995, 0.6657], ["Sc", 0.1942, 0.2265, 0.8578], ["Sc", 0.8441, 0.7555, 0.7757], ["B", 0.1642, 0.3036, 0.7002], ["O", 0.3545, 0.1727, 0.9607], ["O", 0.5112, 0.5033, 0.961], ["O", 0.8205, 0.6652, 0.6655], ["Sc", 0.0063, 0.5737, 0.872], ["O", 0.8305, 0.6575, 0.962], ["B", 0.7695, 0.9995, 0.7225], ["Sc", 0.6515, 0.3399, 0.869], ["O", 0.6533, 0.8227, 0.9637], ["O", 0.8082, 0.5308, 0.891], ["O", 0.0091, 0.5224, 0.6652], ["O", 0.5125, 0.4927, 0.6658], ["Sc", 0.3798, 0.1518, 0.8136], ["O", 0.7063, 0.5297, 0.8319], ["Sc", 0.7015, 0.5194, 0.9315], ["Sc", 0.8083, 0.701, 0.8608], ["Sc", 0.6573, 0.6702, 0.6958], ["O", 0.64, 0.9937, 0.7206], ["O", 0.9718, 0.0118, 0.962], ["Sc", 0.3133, 0.5957, 0.8726], ["O", 0.4789, 0.6711, 0.7156], ["O", 0.0146, 0.7153, 0.7908], ["O", 0.5315, 0.3312, 0.909], ["B", 0.7152, 0.5314, 0.7401], ["O", 0.4082, 0.3247, 0.8411], ["O", 0.6312, 0.702, 0.7819], ["O", 0.3435, 0.1643, 0.664], ["O", 0.6763, 0.3417, 0.9614], ["Sc", 0.5079, 0.4854, 0.8085], ["O", 0.168, 0.0485, 0.828], ["O", 0.8251, 0.6607, 0.7277], ["O", 0.7345, 0.5005, 0.7693], ["O", 0.9932, 0.4266, 0.7865], ["O", 0.167, 0.345, 0.6695], ["Sc", 0.5013, 0.674, 0.9381], ["O", 0.8421, 0.8323, 0.8189], ["Sc", 0.9693, 0.289, 0.8245], ["O", 0.1571, 0.8222, 0.6635], ["O", 0.4767, 0.9899, 0.6639], ["Sc", 0.1687, 0.8369, 0.8273], ["B", 0.6269, 0.7602, 0.8891], ["O", 0.324, 0.9871, 0.7776], ["Sc", 0.3026, 0.9867, 0.692], ["O", 0.0106, 0.4993, 0.9629], ["B", 0.8862, 0.0597, 0.9473], ["Sc", 0.1723, 0.5518, 0.6939], ["Sc", 0.2586, 0.3078, 0.761], ["Sc", 0.4994, 0.049, 0.7495], ["O", 0.3575, 0.5067, 0.7765], ["O", 0.7143, 0.1843, 0.7683], ["O", 0.7224, 0.8417, 0.8667], ["Sc", 0.1622, 0.4942, 0.9385], ["O", 0.1506, 0.5817, 0.8996], ["O", 0.3346, 0.4961, 0.9116], ["O", 0.676, 0.3204, 0.665], ["O", 0.175, 0.4118, 0.8457], ["O", 0.1324, 0.3816, 0.7215], ["Sc", 0.6429, 0.837, 0.8207], ["B", 0.7076, 0.0686, 0.7837], ["Sc", 0.2357, 0.5543, 0.8061], ["O", 0.1092, 0.2512, 0.7927], ["O", 0.8984, 0.123, 0.7292], ["Sc", 0.5038, 0.3168, 0.6912], ["O", 0.1124, 0.8858, 0.7175], ["O", 0.1817, 0.3358, 0.9618], ["Sc", 0.9169, 0.3131, 0.7448], ["O", 0.3737, 0.9701, 0.8411], ["O", 0.4539, 0.1539, 0.7181], ["O", 0.7813, 0.8773, 0.7178], ["O", 0.6068, 0.985, 0.8461], ["B", 0.7726, 0.2825, 0.681], ["O", 0.4526, 0.6424, 0.8316], ["Sc", 0.332, 0.3097, 0.9295], ["O", 0.0119, 0.7562, 0.8585], ["O", 0.1829, 0.6591, 0.8396], ["O", 0.5028, 0.0087, 0.9615], ["Sc", 0.4725, 0.7158, 0.7592]]}, "definitions": "The barrier for holes is the channel's valence edge less the insulator's, and that for electrons is the insulator's conduction edge less the channel's. By our own rule, the glass's valence edge passes over one filled level for every 20 anions, which in oxides usually puts it 0.2 to 0.7 eV under the highest, and with nitrogen can put it further. Its conduction edge passes over up to as many empty levels that are spread over fewer than ten atoms.", "run_times": ["r²SCAN and HSE06 on the channel's crystal (8 atoms): 8 s on 16 vCPUs (Intel Xeon).", "melt, quench and vibrations of the glass with PET-MAD, 6 runs (110 atoms): 2,205 to 3,128 s each on 4 vCPUs (AMD EPYC).", "r²SCAN relaxation of the glass in the DFT code, 6 runs (110 atoms): 104 to 653 s each on 16 vCPUs (AMD EPYC, Intel Xeon).", "levels of the glass in the DFT code, once with HSE06 and twice with dielectric-dependent PBE0, 6 runs (110 atoms): 317 to 787 s each on 16 vCPUs (AMD EPYC, Intel Xeon).", "melt and quench of the insulator on the channel with PET-MAD, 10 runs (280 atoms): 692 to 1,556 s each on 16 vCPUs (AMD EPYC, Intel Xeon).", "r²SCAN relaxation of the stack in the DFT code, 10 runs (376 atoms): 175 to 470 s each on 16 vCPUs (Intel Xeon)."]}